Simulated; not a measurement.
{"material": "amorphous Y₀.₈Al₀.₂O₁.₅ on 4H-SiC", "family": "amorphous insulators on GaN and silicon carbide", "design": {"channel": "4H-SiC", "host": "Y", "guest": "Al", "share": 0.2, "nitrogen": 0}, "what": "one periodic stack of amorphous Y₀.₈Al₀.₂O₁.₅ and 4H-SiC(0001), with two interfaces", "formula": "Al8Y32C120H24O72Si120", "method": "Quenched from the melt with the learned potential PET-MAD, and partly relaxed in r²SCAN with the channel's inner planes held. The barriers use this stack's line-up, HSE06 edges for the channel, and dielectric-dependent PBE0 edges for the vibrating glass. The channel is two mirrored halves, whose backs are capped with hydrogen and face each other across a gap.", "check_against_measurements": {"summary": "Barriers for holes were compared with 18 photoemission values from three groups, mostly of simple oxides on GaN. A change of insulator within one group's values was 0.63 eV off, against 1.03 eV for predicting no change, but among the metal oxides alone it was hardly better than predicting no change. Barriers for electrons failed the same check (1.6 eV off, no better than no change), and oxynitrides, the interface's own dipole and the other properties are unchecked.", "properties": {"barrier for holes": {"bar": "missed, with an error in a change of 0.63 eV, where 0.5 was allowed and predicting no change gives 1.03", "least_change_taken_as_resolved": "0.65 eV"}}, "failed": {"barrier for electrons": "an error in a change of 1.63 eV, against a bar of 0.50 and 1.60 for predicting no change"}}, "known_limit": "Against 12 measured cases on GaN and SiC, ten of this method's conduction edges were within about 0.8 eV, as often high as low. MgO's was about 3 eV too low, and that of an oxide of Al and Ti 1.5 eV too high. So a change in the barrier for electrons between insulators was no better than predicting none.", "caveats": ["By our own rule, a cell is partly crystallised if its cations' strongest Bragg peak is over half a perfect crystal's. Glassy ones have 0.15 to 0.4 of it, and some lie between.", "The hybrid's gaps of these glasses can miss those of real films by about 2 eV either way. Silica's is 9.9 eV against a measured 8.9 (Afanas'ev and Stesmans, 2000), and MgO's barriers on GaN are 2.3 eV for holes and 0.1 for electrons, against a measured 1.2 and 2.8 (Supardan and colleagues, 2019)."], "quench_ps": 13.8, "partly_crystallised": false, "strongest_bragg_peak_of_the_cations": 0.456, "barriers_ev": {"electrons": 0.351, "holes": 2.603}, "r2scan_gap_at_one_k_point_ev": 2.272, "largest_force_left_ev_angstrom": 0.115, "structure_from_learned_potential": {"lattice_angstrom": [[9.228, 5.328, 0.0], [-9.228, 5.328, 0.0], [0.0, 0.0, 47.087]], "sites_fractional": [["Si", 0.0021, 0.5087, 0.5795], ["Si", 0.1654, 0.8356, 0.5809], ["Si", 0.0002, 0.0018, 0.5847], ["Si", 0.1697, 0.3383, 0.5822], ["Si", 0.335, 0.6711, 0.5811], ["Si", 0.3413, 0.1716, 0.5845], ["Si", 0.5015, 0.5063, 0.5816], ["Si", 0.6679, 0.8369, 0.5822], ["Si", 0.5062, 0.0036, 0.5808], ["Si", 0.6704, 0.3374, 0.5821], ["Si", 0.8355, 0.668, 0.5824], ["Si", 0.8382, 0.1746, 0.5829], ["C", 0.1704, 0.6724, 0.5675], ["C", 0.3359, 0.0039, 0.5696], ["C", 0.1703, 0.1687, 0.5711], ["C", 0.3343, 0.5034, 0.5682], ["C", 0.5026, 0.8355, 0.5678], ["C", 0.5021, 0.3377, 0.5694], ["C", 0.67, 0.6709, 0.5692], ["C", 0.8356, 0.0046, 0.5701], ["C", 0.6713, 0.1715, 0.5684], ["C", 0.8333, 0.5028, 0.5677], ["C", 0.9995, 0.8368, 0.5689], ["C", 0.0035, 0.3391, 0.5688], ["Si", 0.1676, 0.6677, 0.5279], ["Si", 0.3336, 0.0011, 0.5289], ["Si", 0.1675, 0.1666, 0.5296], ["Si", 0.3333, 0.5004, 0.5284], ["Si", 0.5006, 0.8336, 0.5282], ["Si", 0.4999, 0.3337, 0.5289], ["Si", 0.6674, 0.6675, 0.5287], ["Si", 0.8337, 0.0007, 0.5292], ["Si", 0.6678, 0.1676, 0.5285], ["Si", 0.8327, 0.5003, 0.5281], ["Si", 0.9994, 0.8341, 0.5288], ["Si", 0.0004, 0.3339, 0.5285], ["C", 0.1667, 0.5, 0.5153], ["C", 0.3333, 0.8333, 0.5153], ["C", 0.1667, 1.0, 0.5153], ["C", 0.3333, 0.3333, 0.5153], ["C", 0.5, 0.6667, 0.5153], ["C", 0.5, 0.1667, 0.5153], ["C", 0.6667, 0.5, 0.5153], ["C", 0.8333, 0.8333, 0.5153], ["C", 0.6667, 1.0, 0.5153], ["C", 0.8333, 0.3333, 0.5153], ["C", 0.0, 0.6667, 0.5153], ["C", 0.0, 0.1667, 0.5153], ["Si", 0.1667, 0.5, 0.475], ["Si", 0.3333, 0.8333, 0.475], ["Si", 0.1667, 1.0, 0.475], ["Si", 0.3333, 0.3333, 0.475], ["Si", 0.5, 0.6667, 0.475], ["Si", 0.5, 0.1667, 0.475], ["Si", 0.6667, 0.5, 0.475], ["Si", 0.8333, 0.8333, 0.475], ["Si", 0.6667, 1.0, 0.475], ["Si", 0.8333, 0.3333, 0.475], ["Si", 0.0, 0.6667, 0.475], ["Si", 0.0, 0.1667, 0.475], ["C", 0.1667, 0.6667, 0.4617], ["C", 0.3333, 0.0, 0.4617], ["C", 0.1667, 0.1667, 0.4617], ["C", 0.3333, 0.5, 0.4617], ["C", 0.5, 0.8333, 0.4617], ["C", 0.5, 0.3333, 0.4617], ["C", 0.6667, 0.6667, 0.4617], ["C", 0.8333, 0.0, 0.4617], ["C", 0.6667, 0.1667, 0.4617], ["C", 0.8333, 0.5, 0.4617], ["C", 0.0, 0.8333, 0.4617], ["C", 0.0, 0.3333, 0.4617], ["Si", 0.1667, 0.6667, 0.4216], ["Si", 0.3333, 0.0, 0.4216], ["Si", 0.1667, 0.1667, 0.4216], ["Si", 0.3333, 0.5, 0.4216], ["Si", 0.5, 0.8333, 0.4216], ["Si", 0.5, 0.3333, 0.4216], ["Si", 0.6667, 0.6667, 0.4216], ["Si", 0.8333, 0.0, 0.4216], ["Si", 0.6667, 0.1667, 0.4216], ["Si", 0.8333, 0.5, 0.4216], ["Si", 0.0, 0.8333, 0.4216], ["Si", 0.0, 0.3333, 0.4216], ["C", 1.0, 0.5, 0.4083], ["C", 0.1667, 0.8333, 0.4083], ["C", 0.0, 0.0, 0.4083], ["C", 0.1667, 0.3333, 0.4083], ["C", 0.3333, 0.6667, 0.4083], ["C", 0.3333, 0.1667, 0.4083], ["C", 0.5, 0.5, 0.4083], ["C", 0.6667, 0.8333, 0.4083], ["C", 0.5, 1.0, 0.4083], ["C", 0.6667, 0.3333, 0.4083], ["C", 0.8333, 0.6667, 0.4083], ["C", 0.8333, 0.1667, 0.4083], ["Si", 1.0, 0.5, 0.3681], ["Si", 0.1667, 0.8333, 0.3681], ["Si", 0.0, 0.0, 0.3681], ["Si", 0.1667, 0.3333, 0.3681], ["Si", 0.3333, 0.6667, 0.3681], ["Si", 0.3333, 0.1667, 0.3681], ["Si", 0.5, 0.5, 0.3681], ["Si", 0.6667, 0.8333, 0.3681], ["Si", 0.5, 1.0, 0.3681], ["Si", 0.6667, 0.3333, 0.3681], ["Si", 0.8333, 0.6667, 0.3681], ["Si", 0.8333, 0.1667, 0.3681], ["C", 0.1667, 0.6667, 0.3547], ["C", 0.3333, 0.0, 0.3547], ["C", 0.1667, 0.1667, 0.3547], ["C", 0.3333, 0.5, 0.3547], ["C", 0.5, 0.8333, 0.3547], ["C", 0.5, 0.3333, 0.3547], ["C", 0.6667, 0.6667, 0.3547], ["C", 0.8333, 0.0, 0.3547], ["C", 0.6667, 0.1667, 0.3547], ["C", 0.8333, 0.5, 0.3547], ["C", 0.0, 0.8333, 0.3547], ["C", 0.0, 0.3333, 0.3547], ["H", 0.1667, 0.6667, 0.332], ["H", 0.3333, 0.0, 0.332], ["H", 0.1667, 0.1667, 0.332], ["H", 0.3333, 0.5, 0.332], ["H", 0.5, 0.8333, 0.332], ["H", 0.5, 0.3333, 0.332], ["H", 0.6667, 0.6667, 0.332], ["H", 0.8333, 0.0, 0.332], ["H", 0.6667, 0.1667, 0.332], ["H", 0.8333, 0.5, 0.332], ["H", 0.0, 0.8333, 0.332], ["H", 0.0, 0.3333, 0.332], ["Si", 0.998, 0.5035, 0.9985], ["Si", 0.1672, 0.8387, 0.0021], ["Si", 0.9961, 0.0, 0.9989], ["Si", 0.1712, 0.3444, 0.9993], ["Si", 0.3301, 0.6731, 1.0], ["Si", 0.3298, 0.1685, 0.9991], ["Si", 0.5038, 0.4992, 0.0005], ["Si", 0.6559, 0.8262, 0.0005], ["Si", 0.5047, 0.0071, 0.9995], ["Si", 0.6694, 0.3337, 0.9984], ["Si", 0.8325, 0.6707, 0.9978], ["Si", 0.8347, 0.1643, 0.0002], ["C", 0.1637, 0.6681, 0.0138], ["C", 0.3358, 0.005, 0.0133], ["C", 0.164, 0.1706, 0.0123], ["C", 0.3382, 0.5079, 0.0128], ["C", 0.4958, 0.8369, 0.0134], ["C", 0.5003, 0.3312, 0.0127], ["C", 0.6671, 0.6662, 0.0137], ["C", 0.8286, 0.9952, 0.0132], ["C", 0.67, 0.1698, 0.0133], ["C", 0.8324, 0.5031, 0.012], ["C", 0.9983, 0.8356, 0.0129], ["C", 0.0006, 0.3371, 0.0123], ["Si", 0.166, 0.6664, 0.0537], ["Si", 0.3343, 0.0014, 0.0534], ["Si", 0.166, 0.1673, 0.0529], ["Si", 0.3344, 0.5016, 0.0532], ["Si", 0.4991, 0.834, 0.0535], ["Si", 0.5002, 0.3326, 0.0531], ["Si", 0.6672, 0.6665, 0.0535], ["Si", 0.8326, 0.9989, 0.0533], ["Si", 0.6672, 0.1674, 0.0533], ["Si", 0.8331, 0.5006, 0.0527], ["Si", 0.9989, 0.8335, 0.0533], ["Si", 0.0001, 0.3342, 0.0529], ["C", 0.1667, 0.5, 0.0667], ["C", 0.3333, 0.8333, 0.0667], ["C", 0.1667, 1.0, 0.0667], ["C", 0.3333, 0.3333, 0.0667], ["C", 0.5, 0.6667, 0.0667], ["C", 0.5, 0.1667, 0.0667], ["C", 0.6667, 0.5, 0.0667], ["C", 0.8333, 0.8333, 0.0667], ["C", 0.6667, 1.0, 0.0667], ["C", 0.8333, 0.3333, 0.0667], ["C", 0.0, 0.6667, 0.0667], ["C", 0.0, 0.1667, 0.0667], ["Si", 0.1667, 0.5, 0.1069], ["Si", 0.3333, 0.8333, 0.1069], ["Si", 0.1667, 1.0, 0.1069], ["Si", 0.3333, 0.3333, 0.1069], ["Si", 0.5, 0.6667, 0.1069], ["Si", 0.5, 0.1667, 0.1069], ["Si", 0.6667, 0.5, 0.1069], ["Si", 0.8333, 0.8333, 0.1069], ["Si", 0.6667, 1.0, 0.1069], ["Si", 0.8333, 0.3333, 0.1069], ["Si", 0.0, 0.6667, 0.1069], ["Si", 0.0, 0.1667, 0.1069], ["C", 0.1667, 0.6667, 0.1203], ["C", 0.3333, 0.0, 0.1203], ["C", 0.1667, 0.1667, 0.1203], ["C", 0.3333, 0.5, 0.1203], ["C", 0.5, 0.8333, 0.1203], ["C", 0.5, 0.3333, 0.1203], ["C", 0.6667, 0.6667, 0.1203], ["C", 0.8333, 0.0, 0.1203], ["C", 0.6667, 0.1667, 0.1203], ["C", 0.8333, 0.5, 0.1203], ["C", 0.0, 0.8333, 0.1203], ["C", 0.0, 0.3333, 0.1203], ["Si", 0.1667, 0.6667, 0.1604], ["Si", 0.3333, 0.0, 0.1604], ["Si", 0.1667, 0.1667, 0.1604], ["Si", 0.3333, 0.5, 0.1604], ["Si", 0.5, 0.8333, 0.1604], ["Si", 0.5, 0.3333, 0.1604], ["Si", 0.6667, 0.6667, 0.1604], ["Si", 0.8333, 0.0, 0.1604], ["Si", 0.6667, 0.1667, 0.1604], ["Si", 0.8333, 0.5, 0.1604], ["Si", 0.0, 0.8333, 0.1604], ["Si", 0.0, 0.3333, 0.1604], ["C", 1.0, 0.5, 0.1737], ["C", 0.1667, 0.8333, 0.1737], ["C", 0.0, 0.0, 0.1737], ["C", 0.1667, 0.3333, 0.1737], ["C", 0.3333, 0.6667, 0.1737], ["C", 0.3333, 0.1667, 0.1737], ["C", 0.5, 0.5, 0.1737], ["C", 0.6667, 0.8333, 0.1737], ["C", 0.5, 1.0, 0.1737], ["C", 0.6667, 0.3333, 0.1737], ["C", 0.8333, 0.6667, 0.1737], ["C", 0.8333, 0.1667, 0.1737], ["Si", 1.0, 0.5, 0.2139], ["Si", 0.1667, 0.8333, 0.2139], ["Si", 0.0, 0.0, 0.2139], ["Si", 0.1667, 0.3333, 0.2139], ["Si", 0.3333, 0.6667, 0.2139], ["Si", 0.3333, 0.1667, 0.2139], ["Si", 0.5, 0.5, 0.2139], ["Si", 0.6667, 0.8333, 0.2139], ["Si", 0.5, 1.0, 0.2139], ["Si", 0.6667, 0.3333, 0.2139], ["Si", 0.8333, 0.6667, 0.2139], ["Si", 0.8333, 0.1667, 0.2139], ["C", 0.1667, 0.6667, 0.2273], ["C", 0.3333, 0.0, 0.2273], ["C", 0.1667, 0.1667, 0.2273], ["C", 0.3333, 0.5, 0.2273], ["C", 0.5, 0.8333, 0.2273], ["C", 0.5, 0.3333, 0.2273], ["C", 0.6667, 0.6667, 0.2273], ["C", 0.8333, 0.0, 0.2273], ["C", 0.6667, 0.1667, 0.2273], ["C", 0.8333, 0.5, 0.2273], ["C", 0.0, 0.8333, 0.2273], ["C", 0.0, 0.3333, 0.2273], ["H", 0.1667, 0.6667, 0.25], ["H", 0.3333, 0.0, 0.25], ["H", 0.1667, 0.1667, 0.25], ["H", 0.3333, 0.5, 0.25], ["H", 0.5, 0.8333, 0.25], ["H", 0.5, 0.3333, 0.25], ["H", 0.6667, 0.6667, 0.25], ["H", 0.8333, 0.0, 0.25], ["H", 0.6667, 0.1667, 0.25], ["H", 0.8333, 0.5, 0.25], ["H", 0.0, 0.8333, 0.25], ["H", 0.0, 0.3333, 0.25], ["O", 0.3425, 0.6789, 0.6161], ["Y", 0.3733, 0.4683, 0.7679], ["O", 0.8506, 0.1894, 0.6177], ["Y", 0.0601, 0.7166, 0.7015], ["O", 0.5908, 0.9114, 0.7255], ["Y", 0.3314, 0.883, 0.6453], ["O", 0.744, 0.5095, 0.8874], ["O", 0.8897, 0.3252, 0.7769], ["O", 0.3259, 0.3643, 0.9124], ["O", 0.1745, 0.8399, 0.9672], ["O", 0.9795, 0.7928, 0.6625], ["O", 0.8673, 0.5019, 0.6655], ["Y", 0.4618, 0.1906, 0.7875], ["O", 0.5126, 0.0895, 0.7528], ["O", 0.3673, 0.1828, 0.6205], ["O", 0.5135, 0.2214, 0.9083], ["Y", 0.1627, 0.1433, 0.8326], ["Y", 0.7045, 0.0277, 0.6497], ["O", 0.009, 0.5251, 0.9635], ["O", 0.1475, 0.6694, 0.662], ["O", 0.3101, 0.6771, 0.9641], ["Y", 0.5513, 0.4074, 0.717], ["O", 0.9884, 0.4641, 0.7157], ["O", 0.0298, 0.9783, 0.7954], ["O", 0.3078, 0.6226, 0.7804], ["Y", 0.3335, 0.3585, 0.6491], ["O", 0.1377, 0.9361, 0.8478], ["O", 0.9853, 0.6395, 0.7773], ["Al", 0.362, 0.2398, 0.8957], ["O", 0.6544, 0.3197, 0.8152], ["O", 0.6539, 0.9713, 0.9125], ["O", 0.8106, 0.9164, 0.6723], ["O", 0.6701, 0.3371, 0.6166], ["Y", 0.1122, 0.1105, 0.7575], ["Y", 0.3695, 0.6463, 0.6975], ["Al", 0.5373, 0.2348, 0.6412], ["O", 0.3134, 0.1578, 0.9644], ["O", 0.1921, 0.3718, 0.9649], ["O", 0.9939, 0.9981, 0.6192], ["Y", 0.7704, 0.8303, 0.7237], ["O", 0.3003, 0.1914, 0.723], ["Al", 0.0062, 0.6725, 0.6376], ["Y", 0.6239, 0.3107, 0.8638], ["O", 0.5542, 0.4051, 0.7643], ["O", 0.7476, 0.2055, 0.8626], ["O", 0.0042, 0.5317, 0.6138], ["O", 0.5165, 0.0233, 0.9644], ["Y", 0.0841, 0.5168, 0.7596], ["O", 0.7297, 0.7409, 0.7686], ["Y", 0.1244, 0.1908, 0.9369], ["Y", 0.7497, 0.1447, 0.7492], ["Y", 0.7036, 0.6839, 0.8701], ["O", 0.4977, 0.5924, 0.6652], ["O", 0.6819, 0.8477, 0.8475], ["Y", 0.7819, 0.8872, 0.9354], ["O", 0.158, 0.3469, 0.7476], ["O", 0.497, 0.524, 0.6163], ["O", 0.987, 0.9956, 0.964], ["Al", 0.8341, 0.3742, 0.6929], ["O", 0.3131, 0.9429, 0.7931], ["O", 0.3825, 0.2569, 0.8585], ["O", 0.6799, 0.3329, 0.9633], ["O", 0.819, 0.6941, 0.8251], ["Y", 0.8063, 0.0429, 0.8754], ["O", 0.6106, 0.6525, 0.9145], ["O", 0.8375, 0.1512, 0.966], ["O", 0.6538, 0.83, 0.6176], ["O", 0.4826, 0.8216, 0.6634], ["O", 0.1722, 0.3475, 0.6172], ["Y", 0.7591, 0.5572, 0.7876], ["O", 0.7478, 0.6195, 0.7057], ["Y", 0.0916, 0.8214, 0.8072], ["O", 0.9093, 0.0791, 0.7354], ["O", 0.5111, 0.4884, 0.9657], ["Y", 0.4251, 0.8529, 0.7678], ["Al", 0.1543, 0.6832, 0.9499], ["O", 0.2682, 0.9508, 0.687], ["Y", 0.0309, 0.4002, 0.644], ["O", 0.6199, 0.7955, 0.9669], ["Al", 0.1869, 0.0455, 0.7007], ["Y", 0.7905, 0.8857, 0.8069], ["Y", 0.0768, 0.8567, 0.8894], ["Y", 0.3435, 0.01, 0.9382], ["O", 0.6784, 0.2757, 0.7136], ["O", 0.6836, 0.0187, 0.7898], ["O", 0.4558, 0.5499, 0.7259], ["Y", 0.8048, 0.2157, 0.8168], ["O", 0.528, 0.3555, 0.6668], ["O", 0.1883, 0.77, 0.9165], ["O", 0.9476, 0.1293, 0.8332], ["O", 0.2817, 0.2442, 0.7922], ["O", 0.8252, 0.6749, 0.9628], ["Y", 0.4083, 0.5662, 0.9386], ["Al", 0.4936, 0.6962, 0.6359], ["Y", 0.6803, 0.5006, 0.9345], ["O", 0.1189, 0.1152, 0.6741], ["O", 0.2131, 0.0689, 0.9072], ["Y", 0.0565, 0.2641, 0.7052], ["O", 0.8794, 0.8616, 0.8925], ["O", 0.8759, 0.2437, 0.6771], ["Y", 0.7145, 0.1684, 0.9339], ["O", 0.2635, 0.7414, 0.7278], ["O", 0.2049, 0.4281, 0.6758], ["O", 0.5488, 0.1078, 0.6635], ["O", 0.0438, 0.918, 0.7228], ["Al", 0.9749, 0.9555, 0.6555], ["O", 0.1513, 0.8227, 0.6156], ["Y", 0.7163, 0.6011, 0.6589], ["O", 0.94, 0.1466, 0.9123], ["O", 0.5151, 0.0049, 0.6151], ["O", 0.8448, 0.6609, 0.6172], ["Y", 0.4834, 0.0344, 0.7077]]}, "structure_after_r2scan": {"lattice_angstrom": [[9.228, 5.328, 0.0], [-9.228, 5.328, 0.0], [0.0, 0.0, 47.087]], "sites_fractional": [["Si", 0.0009, 0.5035, 0.5796], ["Si", 0.166, 0.8324, 0.5808], ["Si", 0.0003, 0.9981, 0.5844], ["Si", 0.1683, 0.3353, 0.5826], ["Si", 0.3357, 0.6674, 0.5814], ["Si", 0.3377, 0.1669, 0.5833], ["Si", 0.5013, 0.5018, 0.5813], ["Si", 0.6674, 0.8332, 0.5826], ["Si", 0.5028, 0.0034, 0.5806], ["Si", 0.6684, 0.335, 0.5822], ["Si", 0.8351, 0.6644, 0.582], ["Si", 0.8368, 0.171, 0.5831], ["C", 0.1702, 0.6685, 0.5678], ["C", 0.3335, 0.0004, 0.5687], ["C", 0.1683, 0.1662, 0.5707], ["C", 0.3342, 0.5005, 0.5684], ["C", 0.5023, 0.835, 0.5686], ["C", 0.5009, 0.3343, 0.569], ["C", 0.6695, 0.6681, 0.5691], ["C", 0.8349, 0.0013, 0.5704], ["C", 0.6701, 0.1695, 0.5686], ["C", 0.8325, 0.4993, 0.5677], ["C", 0.9997, 0.8335, 0.5689], ["C", 0.0023, 0.3353, 0.5688], ["Si", 0.1677, 0.6671, 0.5281], ["Si", 0.333, 0.0002, 0.5285], ["Si", 0.167, 0.1662, 0.5294], ["Si", 0.3331, 0.4998, 0.5285], ["Si", 0.5005, 0.8336, 0.5285], ["Si", 0.4999, 0.3333, 0.5287], ["Si", 0.6675, 0.6671, 0.5287], ["Si", 0.8335, 0.0, 0.5293], ["Si", 0.6677, 0.1675, 0.5286], ["Si", 0.8324, 0.4994, 0.5281], ["Si", 0.9996, 0.8335, 0.5287], ["Si", 0.0002, 0.3333, 0.5286], ["C", 0.1667, 0.5, 0.5153], ["C", 0.3333, 0.8333, 0.5153], ["C", 0.1667, 1.0, 0.5153], ["C", 0.3333, 0.3333, 0.5153], ["C", 0.5, 0.6667, 0.5153], ["C", 0.5, 0.1667, 0.5153], ["C", 0.6667, 0.5, 0.5153], ["C", 0.8333, 0.8333, 0.5153], ["C", 0.6667, 1.0, 0.5153], ["C", 0.8333, 0.3333, 0.5153], ["C", 0.0, 0.6667, 0.5153], ["C", 0.0, 0.1667, 0.5153], ["Si", 0.1667, 0.5, 0.475], ["Si", 0.3333, 0.8333, 0.475], ["Si", 0.1667, 1.0, 0.475], ["Si", 0.3333, 0.3333, 0.475], ["Si", 0.5, 0.6667, 0.475], ["Si", 0.5, 0.1667, 0.475], ["Si", 0.6667, 0.5, 0.475], ["Si", 0.8333, 0.8333, 0.475], ["Si", 0.6667, 1.0, 0.475], ["Si", 0.8333, 0.3333, 0.475], ["Si", 0.0, 0.6667, 0.475], ["Si", 0.0, 0.1667, 0.475], ["C", 0.1667, 0.6667, 0.4617], ["C", 0.3333, 0.0, 0.4617], ["C", 0.1667, 0.1667, 0.4617], ["C", 0.3333, 0.5, 0.4617], ["C", 0.5, 0.8333, 0.4617], ["C", 0.5, 0.3333, 0.4617], ["C", 0.6667, 0.6667, 0.4617], ["C", 0.8333, 0.0, 0.4617], ["C", 0.6667, 0.1667, 0.4617], ["C", 0.8333, 0.5, 0.4617], ["C", 0.0, 0.8333, 0.4617], ["C", 0.0, 0.3333, 0.4617], ["Si", 0.1667, 0.6667, 0.4216], ["Si", 0.3333, 0.0, 0.4216], ["Si", 0.1667, 0.1667, 0.4216], ["Si", 0.3333, 0.5, 0.4216], ["Si", 0.5, 0.8333, 0.4216], ["Si", 0.5, 0.3333, 0.4216], ["Si", 0.6667, 0.6667, 0.4216], ["Si", 0.8333, 0.0, 0.4216], ["Si", 0.6667, 0.1667, 0.4216], ["Si", 0.8333, 0.5, 0.4216], ["Si", 0.0, 0.8333, 0.4216], ["Si", 0.0, 0.3333, 0.4216], ["C", 1.0, 0.5, 0.4083], ["C", 0.1667, 0.8333, 0.4083], ["C", 0.0, 0.0, 0.4083], ["C", 0.1667, 0.3333, 0.4083], ["C", 0.3333, 0.6667, 0.4083], ["C", 0.3333, 0.1667, 0.4083], ["C", 0.5, 0.5, 0.4083], ["C", 0.6667, 0.8333, 0.4083], ["C", 0.5, 1.0, 0.4083], ["C", 0.6667, 0.3333, 0.4083], ["C", 0.8333, 0.6667, 0.4083], ["C", 0.8333, 0.1667, 0.4083], ["Si", 1.0, 0.5, 0.3681], ["Si", 0.1667, 0.8333, 0.3681], ["Si", 0.0, 0.0, 0.3681], ["Si", 0.1667, 0.3333, 0.3681], ["Si", 0.3333, 0.6667, 0.3681], ["Si", 0.3333, 0.1667, 0.3681], ["Si", 0.5, 0.5, 0.3681], ["Si", 0.6667, 0.8333, 0.3681], ["Si", 0.5, 1.0, 0.3681], ["Si", 0.6667, 0.3333, 0.3681], ["Si", 0.8333, 0.6667, 0.3681], ["Si", 0.8333, 0.1667, 0.3681], ["C", 0.1667, 0.6667, 0.3547], ["C", 0.3333, 0.0, 0.3547], ["C", 0.1667, 0.1667, 0.3547], ["C", 0.3333, 0.5, 0.3547], ["C", 0.5, 0.8333, 0.3547], ["C", 0.5, 0.3333, 0.3547], ["C", 0.6667, 0.6667, 0.3547], ["C", 0.8333, 0.0, 0.3547], ["C", 0.6667, 0.1667, 0.3547], ["C", 0.8333, 0.5, 0.3547], ["C", 0.0, 0.8333, 0.3547], ["C", 0.0, 0.3333, 0.3547], ["H", 0.1667, 0.6667, 0.332], ["H", 0.3333, 0.0, 0.332], ["H", 0.1667, 0.1667, 0.332], ["H", 0.3333, 0.5, 0.332], ["H", 0.5, 0.8333, 0.332], ["H", 0.5, 0.3333, 0.332], ["H", 0.6667, 0.6667, 0.332], ["H", 0.8333, 0.0, 0.332], ["H", 0.6667, 0.1667, 0.332], ["H", 0.8333, 0.5, 0.332], ["H", 0.0, 0.8333, 0.332], ["H", 0.0, 0.3333, 0.332], ["Si", 0.9959, 0.4986, 0.9991], ["Si", 0.1645, 0.8331, 0.0025], ["Si", 0.9941, 0.9952, 0.9997], ["Si", 0.1693, 0.3397, 0.9992], ["Si", 0.3296, 0.6682, 0.0004], ["Si", 0.3279, 0.1635, 0.9993], ["Si", 0.5021, 0.4962, 0.0009], ["Si", 0.6567, 0.8252, 0.0006], ["Si", 0.5019, 0.0013, 0.0003], ["Si", 0.6664, 0.3288, 0.9989], ["Si", 0.8302, 0.666, 0.9981], ["Si", 0.8347, 0.1627, 1.0], ["C", 0.1628, 0.6642, 0.014], ["C", 0.3334, 0.0004, 0.0134], ["C", 0.1628, 0.1669, 0.0123], ["C", 0.3362, 0.5033, 0.0129], ["C", 0.4951, 0.8328, 0.0137], ["C", 0.4981, 0.3277, 0.0128], ["C", 0.6658, 0.6637, 0.0138], ["C", 0.8283, 0.994, 0.0134], ["C", 0.6685, 0.1657, 0.0133], ["C", 0.8303, 0.4989, 0.0121], ["C", 0.9967, 0.8311, 0.0132], ["C", 0.9999, 0.3339, 0.0125], ["Si", 0.1658, 0.6657, 0.0537], ["Si", 0.3338, 0.0005, 0.0535], ["Si", 0.1657, 0.1668, 0.0529], ["Si", 0.334, 0.5009, 0.0533], ["Si", 0.4989, 0.8332, 0.0536], ["Si", 0.4998, 0.3319, 0.0531], ["Si", 0.6671, 0.6661, 0.0534], ["Si", 0.8323, 0.9987, 0.0533], ["Si", 0.6671, 0.1666, 0.0533], ["Si", 0.8326, 0.4999, 0.0528], ["Si", 0.9985, 0.8324, 0.0534], ["Si", 0.9999, 0.3335, 0.053], ["C", 0.1667, 0.5, 0.0667], ["C", 0.3333, 0.8333, 0.0667], ["C", 0.1667, 1.0, 0.0667], ["C", 0.3333, 0.3333, 0.0667], ["C", 0.5, 0.6667, 0.0667], ["C", 0.5, 0.1667, 0.0667], ["C", 0.6667, 0.5, 0.0667], ["C", 0.8333, 0.8333, 0.0667], ["C", 0.6667, 1.0, 0.0667], ["C", 0.8333, 0.3333, 0.0667], ["C", 0.0, 0.6667, 0.0667], ["C", 0.0, 0.1667, 0.0667], ["Si", 0.1667, 0.5, 0.1069], ["Si", 0.3333, 0.8333, 0.1069], ["Si", 0.1667, 1.0, 0.1069], ["Si", 0.3333, 0.3333, 0.1069], ["Si", 0.5, 0.6667, 0.1069], ["Si", 0.5, 0.1667, 0.1069], ["Si", 0.6667, 0.5, 0.1069], ["Si", 0.8333, 0.8333, 0.1069], ["Si", 0.6667, 1.0, 0.1069], ["Si", 0.8333, 0.3333, 0.1069], ["Si", 0.0, 0.6667, 0.1069], ["Si", 0.0, 0.1667, 0.1069], ["C", 0.1667, 0.6667, 0.1203], ["C", 0.3333, 0.0, 0.1203], ["C", 0.1667, 0.1667, 0.1203], ["C", 0.3333, 0.5, 0.1203], ["C", 0.5, 0.8333, 0.1203], ["C", 0.5, 0.3333, 0.1203], ["C", 0.6667, 0.6667, 0.1203], ["C", 0.8333, 0.0, 0.1203], ["C", 0.6667, 0.1667, 0.1203], ["C", 0.8333, 0.5, 0.1203], ["C", 0.0, 0.8333, 0.1203], ["C", 0.0, 0.3333, 0.1203], ["Si", 0.1667, 0.6667, 0.1604], ["Si", 0.3333, 0.0, 0.1604], ["Si", 0.1667, 0.1667, 0.1604], ["Si", 0.3333, 0.5, 0.1604], ["Si", 0.5, 0.8333, 0.1604], ["Si", 0.5, 0.3333, 0.1604], ["Si", 0.6667, 0.6667, 0.1604], ["Si", 0.8333, 0.0, 0.1604], ["Si", 0.6667, 0.1667, 0.1604], ["Si", 0.8333, 0.5, 0.1604], ["Si", 0.0, 0.8333, 0.1604], ["Si", 0.0, 0.3333, 0.1604], ["C", 1.0, 0.5, 0.1737], ["C", 0.1667, 0.8333, 0.1737], ["C", 0.0, 0.0, 0.1737], ["C", 0.1667, 0.3333, 0.1737], ["C", 0.3333, 0.6667, 0.1737], ["C", 0.3333, 0.1667, 0.1737], ["C", 0.5, 0.5, 0.1737], ["C", 0.6667, 0.8333, 0.1737], ["C", 0.5, 1.0, 0.1737], ["C", 0.6667, 0.3333, 0.1737], ["C", 0.8333, 0.6667, 0.1737], ["C", 0.8333, 0.1667, 0.1737], ["Si", 1.0, 0.5, 0.2139], ["Si", 0.1667, 0.8333, 0.2139], ["Si", 0.0, 0.0, 0.2139], ["Si", 0.1667, 0.3333, 0.2139], ["Si", 0.3333, 0.6667, 0.2139], ["Si", 0.3333, 0.1667, 0.2139], ["Si", 0.5, 0.5, 0.2139], ["Si", 0.6667, 0.8333, 0.2139], ["Si", 0.5, 1.0, 0.2139], ["Si", 0.6667, 0.3333, 0.2139], ["Si", 0.8333, 0.6667, 0.2139], ["Si", 0.8333, 0.1667, 0.2139], ["C", 0.1667, 0.6667, 0.2273], ["C", 0.3333, 0.0, 0.2273], ["C", 0.1667, 0.1667, 0.2273], ["C", 0.3333, 0.5, 0.2273], ["C", 0.5, 0.8333, 0.2273], ["C", 0.5, 0.3333, 0.2273], ["C", 0.6667, 0.6667, 0.2273], ["C", 0.8333, 0.0, 0.2273], ["C", 0.6667, 0.1667, 0.2273], ["C", 0.8333, 0.5, 0.2273], ["C", 0.0, 0.8333, 0.2273], ["C", 0.0, 0.3333, 0.2273], ["H", 0.1667, 0.6667, 0.25], ["H", 0.3333, 0.0, 0.25], ["H", 0.1667, 0.1667, 0.25], ["H", 0.3333, 0.5, 0.25], ["H", 0.5, 0.8333, 0.25], ["H", 0.5, 0.3333, 0.25], ["H", 0.6667, 0.6667, 0.25], ["H", 0.8333, 0.0, 0.25], ["H", 0.6667, 0.1667, 0.25], ["H", 0.8333, 0.5, 0.25], ["H", 0.0, 0.8333, 0.25], ["H", 0.0, 0.3333, 0.25], ["O", 0.3497, 0.6733, 0.6166], ["Y", 0.3513, 0.4092, 0.7649], ["O", 0.8458, 0.1829, 0.618], ["Y", 0.0509, 0.6842, 0.701], ["O", 0.5775, 0.8536, 0.7265], ["Y", 0.3338, 0.8503, 0.6454], ["O", 0.7205, 0.4701, 0.888], ["O", 0.8826, 0.2726, 0.7768], ["O", 0.3274, 0.3444, 0.9125], ["O", 0.1692, 0.8282, 0.9675], ["O", 0.9763, 0.771, 0.6623], ["O", 0.8556, 0.4621, 0.6657], ["Y", 0.4494, 0.1432, 0.7849], ["O", 0.5055, 0.0358, 0.7524], ["O", 0.3589, 0.1708, 0.6187], ["O", 0.4994, 0.1844, 0.9076], ["Y", 0.1532, 0.1029, 0.8316], ["Y", 0.7139, 0.0163, 0.6497], ["O", 0.0052, 0.5163, 0.9641], ["O", 0.1379, 0.641, 0.6607], ["O", 0.3095, 0.6679, 0.9645], ["Y", 0.5443, 0.3649, 0.716], ["O", 0.9672, 0.4572, 0.7178], ["O", 0.0183, 0.9306, 0.7953], ["O", 0.2921, 0.5652, 0.7791], ["Y", 0.3234, 0.3289, 0.6483], ["O", 0.1288, 0.8975, 0.8474], ["O", 0.9733, 0.5824, 0.7819], ["Al", 0.3529, 0.2137, 0.8953], ["O", 0.6364, 0.2687, 0.8142], ["O", 0.6568, 0.9564, 0.9129], ["O", 0.8532, 0.9549, 0.6738], ["O", 0.6606, 0.3328, 0.6172], ["Y", 0.0966, 0.0572, 0.7564], ["Y", 0.3584, 0.6016, 0.6979], ["Al", 0.5245, 0.1906, 0.638], ["O", 0.3106, 0.1474, 0.9645], ["O", 0.1897, 0.3626, 0.9646], ["O", 0.9966, 0.99, 0.6189], ["Y", 0.7368, 0.767, 0.7256], ["O", 0.3089, 0.1528, 0.7247], ["Al", 0.0101, 0.668, 0.6356], ["Y", 0.6116, 0.2738, 0.8635], ["O", 0.5429, 0.3604, 0.7636], ["O", 0.7441, 0.1773, 0.8621], ["O", 0.0015, 0.521, 0.614], ["O", 0.5089, 0.0112, 0.965], ["Y", 0.0685, 0.4677, 0.7587], ["O", 0.722, 0.6931, 0.7692], ["Y", 0.1261, 0.175, 0.9381], ["Y", 0.7412, 0.0917, 0.7502], ["Y", 0.6882, 0.6486, 0.8711], ["O", 0.4906, 0.5609, 0.6652], ["O", 0.6743, 0.8165, 0.848], ["Y", 0.7873, 0.8687, 0.9354], ["O", 0.1377, 0.2909, 0.7431], ["O", 0.5006, 0.5144, 0.6163], ["O", 0.9842, 0.9857, 0.9649], ["Al", 0.8242, 0.3447, 0.6949], ["O", 0.2998, 0.8947, 0.7919], ["O", 0.3701, 0.224, 0.858], ["O", 0.6717, 0.3224, 0.9638], ["O", 0.7916, 0.6421, 0.8261], ["Y", 0.8004, 0.0129, 0.8759], ["O", 0.601, 0.6332, 0.9149], ["O", 0.8402, 0.1549, 0.9655], ["O", 0.653, 0.8221, 0.6181], ["O", 0.4874, 0.7971, 0.6649], ["O", 0.1701, 0.3427, 0.6175], ["Y", 0.7441, 0.5072, 0.7887], ["O", 0.7341, 0.5781, 0.7031], ["Y", 0.0838, 0.7772, 0.8076], ["O", 0.8906, 0.0181, 0.7363], ["O", 0.5078, 0.4841, 0.9661], ["Y", 0.4069, 0.7983, 0.7664], ["Al", 0.1522, 0.6714, 0.951], ["O", 0.2744, 0.9117, 0.6872], ["Y", 0.0253, 0.3913, 0.6462], ["O", 0.6267, 0.8005, 0.967], ["Al", 0.2031, 0.0141, 0.7006], ["Y", 0.7809, 0.8407, 0.8078], ["Y", 0.0724, 0.8308, 0.8898], ["Y", 0.3339, 0.9932, 0.9387], ["O", 0.6698, 0.2349, 0.7151], ["O", 0.6747, 0.9701, 0.7904], ["O", 0.4573, 0.5175, 0.7257], ["Y", 0.7915, 0.1691, 0.8168], ["O", 0.5104, 0.3099, 0.6657], ["O", 0.1842, 0.7498, 0.917], ["O", 0.9398, 0.0888, 0.833], ["O", 0.2677, 0.1955, 0.7908], ["O", 0.8204, 0.6672, 0.9629], ["Y", 0.3979, 0.5487, 0.9382], ["Al", 0.4978, 0.6751, 0.6364], ["Y", 0.673, 0.4869, 0.9356], ["O", 0.1446, 0.087, 0.6727], ["O", 0.2039, 0.0451, 0.9074], ["Y", 0.0276, 0.1786, 0.7], ["O", 0.8693, 0.8194, 0.8926], ["O", 0.8721, 0.2218, 0.6788], ["Y", 0.6933, 0.1436, 0.9355], ["O", 0.2548, 0.6965, 0.7281], ["O", 0.1879, 0.3833, 0.6776], ["O", 0.5513, 0.0822, 0.6641], ["O", 0.0555, 0.8877, 0.7219], ["Al", 0.9858, 0.9381, 0.6544], ["O", 0.1569, 0.8182, 0.6158], ["Y", 0.6968, 0.5333, 0.6546], ["O", 0.9478, 0.1003, 0.9107], ["O", 0.5044, 0.0167, 0.6154], ["O", 0.8443, 0.6522, 0.6168], ["Y", 0.4872, 0.9901, 0.7069]]}, "definitions": "The barrier for holes is the channel's valence edge less the insulator's, and that for electrons is the insulator's conduction edge less the channel's. By our own rule, the glass's valence edge passes over one filled level for every 20 anions, which in oxides usually puts it 0.2 to 0.7 eV under the highest, and with nitrogen can put it further. Its conduction edge passes over up to as many empty levels that are spread over fewer than ten atoms.", "run_times": ["r²SCAN and HSE06 on the channel's crystal (8 atoms): 8 s on 16 vCPUs (Intel Xeon).", "melt, quench and vibrations of the glass with PET-MAD, 6 runs (100 atoms): 1,628 to 1,835 s each on 4 vCPUs (AMD EPYC, Intel Xeon).", "r²SCAN relaxation of the glass in the DFT code, 6 runs (100 atoms): 88 to 340 s each on 16 vCPUs (AMD EPYC, Intel Xeon).", "levels of the glass in the DFT code, once with HSE06 and twice with dielectric-dependent PBE0, 6 runs (100 atoms): 212 to 380 s each on 16 vCPUs (AMD EPYC, Intel Xeon).", "melt and quench of the insulator on the channel with PET-MAD, 10 runs (280 atoms): 792 to 1,312 s each on 16 vCPUs (AMD EPYC, Intel Xeon).", "r²SCAN relaxation of the stack in the DFT code, 10 runs (376 atoms): 216 to 580 s each on 16 vCPUs (AMD EPYC, Intel Xeon)."]}